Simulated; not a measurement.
{"formula": "Ni2P2O7", "space_group": "P2_1/c", "property": "effective masses", "method": {"name": "r²SCAN+U without spin–orbit coupling or phonons, as the bare bands' conductivity masses, averaged over each edge's carriers at 300 K", "program": "The DFT code and BoltzTraP2 26.3.1"}, "notes": ["A carrier's mass is the harmonic mean over directions.", "The distance to the next band is the least at one k-point, among the states within 0.1 eV of the edge.", "The moments are held in their order, which a real crystal may have lost at 300 K. Another order, even of nearly the same energy, can halve or double a heavy mass.", "Values are capped at 50 mₑ. A heavier mass is only rough, and the interpolation's noise can make it far too light.", "These masses can depend strongly on the U, and with the same U two codes differed by a quarter in one of our tests. Real carriers in such a crystal may hop as small polarons, which are left out.", "Coordinates of k are in the reciprocal axes of the conventional cell.", "The remaining notes are on the crystal's structure and ground state.", "In our tests on oxides of divalent Mn or Ni, the gap in r²SCAN with a U was mostly too narrow, by up to 1.8 eV.", "r²SCAN+U can choose the wrong magnetic order, or give one to a crystal that really has none."], "caution": "Some of these results are doubtful; see the notes after them.", "values": {"electron_mass_mₑ": 16, "electron_masses_by_direction_mₑ": {"at 5° from [101]": 7.5, "at 3° from [10−1]": 18, "along b": "over 50"}, "electron_density_of_states_mass_mₑ": 24, "effective_density_of_conduction_states_at_300_K_per_cm3": 3e+21, "conduction_bottom_at": "Γ", "distance_to_the_next_conduction_band_of_its_spin_eV": 0.0, "hole_mass_mₑ": 9.2, "hole_masses_by_direction_mₑ": {"at 13° from a": 5.1, "at 13° from the normal to the ab plane": 12, "along b": 20}, "hole_density_of_states_mass_mₑ": 8.8, "effective_density_of_valence_states_at_300_K_per_cm3": 6.5e+20, "valence_top_at": "zone-boundary point k = (0.5, 0, 0)", "distance_to_the_next_valence_band_of_its_spin_eV": 0.03}, "structure": {"cell": {"a": 4.474, "b": 9.902, "c": 5.209, "beta": 97.39}, "sites": [["Ni", "4e", 0.4031, 0.1565, 0.5818], ["P", "4e", 0.1426, 0.6119, 0.3428], ["O", "2a", 0, 0, 0], ["O", "4e", 0.1165, 0.2046, 0.2605], ["O", "4e", 0.2864, 0.5425, 0.1271], ["O", "4e", 0.3817, 0.6788, 0.5369]], "relaxed_in": "r²SCAN+U (U = 2.4 eV on Ni)", "starting_structure": "a measured one from the Crystallography Open Database"}, "ground_state": {"method": "r²SCAN+U", "program": "dft", "energy_above_hull_meV_per_atom": 0, "magnetic_order": "antiferromagnetic"}, "notes_on_the_results": {"notes": ["Electrons, whose edge lies at Γ: 7.48 mₑ at 5° from [101], 17.9 at 3° from [10−1] and 1500 along b, with a harmonic mean of 15.8. Their density-of-states mass, with all bands and valleys, is 24.4 mₑ. At the edge's own wavevector, the next band of its spin lies 0.01 eV higher. Among the states within 0.1 eV of the edge, that vertical distance falls to zero."], "on_the_method": {"known_error": "We have no test on magnets or on bands as narrow as its electrons' and holes', whose masses depend strongly on the functional and the U, and whose real carriers often hop as small polarons."}}, "run_times": {"this_property": ["r²SCAN+U single point with band energies, 6 runs (22 atoms, 168 k-points, spin-polarised): from 27 s (bands at 1 k-point) to 95 s (bands at 293 k-points) on 16 vCPUs (AMD EPYC), summing to 6.3 min.", "BoltzTraP2, band interpolation and Boltzmann transport (22 atoms, 20 bands, 346 irreducible k-points): 20 s on 4 vCPUs (AMD EPYC).", "Together these used 1.7 vCPU-hours."]}}